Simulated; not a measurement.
{"formula": "Ti2FeNiSb2", "space_group": "R3m", "property": "elastic stiffness", "method": {"name": "r²SCAN, from the stresses under strains of about 1% with the atoms relaxed, at 0 K", "program": "dft", "known_error": "In our tests of r²SCAN on semiconductors and insulators without moments, the bulk modulus was typically 6% from the measured one (167 crystals), and the shear modulus 4%, mostly too high (57)."}, "notes": ["The constants are the independent ones, in Voigt's notation, with x along a and y in the plane of a and b.", "The first three moduli are a polycrystal's, as Hill's means of Reuss's and Voigt's bounds, and they give the sound speeds and the Debye temperature. The hydrostatic bulk modulus is a single crystal's, in the limit of zero pressure. The minimum conductivity is Cahill's estimate of what vibrations alone would carry in the same solid fully disordered, at high temperature, and isn't the crystal's.", "An elastically stable crystal can still have unstable vibrations.", "The values leave out spin–orbit coupling."], "caution": "The crystal's structure or ground state is in some doubt; see the notes after the results.", "values": {"bulk_modulus_GPa": 147, "shear_modulus_GPa": 80.1, "young_modulus_GPa": 203, "poisson_ratio": 0.27, "elastically_stable": true, "elastic_constants_GPa": {"C11": 249, "C12": 94.3, "C13": 94.9, "C33": 252, "C44": 85.0, "C14": 9.5}, "density_g_per_cm3": 7.4, "hydrostatic_bulk_modulus_GPa": 147, "bulk_modulus_bounds_GPa": [147, 147], "shear_modulus_bounds_GPa": [79.6, 80.6], "universal_anisotropy_index": 0.06, "bulk_over_shear_modulus": 1.83, "young_moduli_along_x_y_z_GPa": [196, 196, 200], "linear_compressibilities_along_x_y_z_per_TPa": [2.29, 2.29, 2.24], "longitudinal_sound_speed_km_per_s": 5.85, "transverse_sound_speed_km_per_s": 3.29, "mean_sound_speed_km_per_s": 3.66, "debye_temperature_K": 424, "minimum_lattice_thermal_conductivity_W_per_m_K": 1.0}, "structure": {"cell": {"a": 4.176, "c": 20.228}, "sites": [["Ti", "3a", 0, 0, 0], ["Ti", "3a", 0, 0, 0.4927], ["Fe", "3a", 0, 0, 0.1182], ["Ni", "3a", 0, 0, 0.6221], ["Sb", "3a", 0, 0, 0.2447], ["Sb", "3a", 0, 0, 0.7483]], "relaxed_in": "r²SCAN", "starting_structure": "a calculated one from the Materials Project"}, "ground_state": {"method": "r²SCAN", "program": "dft", "energy_above_hull_meV_per_atom": 0, "magnetic_order": "none"}, "notes_on_the_results": {"notes": ["The remaining notes are on the crystal's structure and ground state.", "Without spin–orbit coupling, a narrow gap in r²SCAN of a compound of Sb, Te, Hg or Tl can be too wide as well as too narrow."]}, "run_times": {"this_property": ["r²SCAN relaxation in a fixed cell for the elastic constants, 4 runs (6 atoms, 196 k-points): from 31 s (3 steps) to 36 s (5 steps) on 4 vCPUs (AMD EPYC), summing to 2.3 min."]}}